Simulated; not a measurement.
{"film": "amorphous InGaZnO₄ of low density (4.75 g/cm³)", "defect": "one added H", "series": "Added H atoms in amorphous InGaZnO₄ of low density (4.75 g/cm³), from site to site", "method": "Plane-wave PAW DFT in our DFT code, at the one k-point (¼, ¼, ¼) and at the film's own fixed lattice. r²SCAN found the structures, with the middle of a smooth cutoff at 330 eV in the searches and then at 540 eV. HSE06, DD-PBE0 and HISS are single points at those structures, at 510 eV. DD-PBE0 has 1/ε∞ = 0.337 of exact exchange, by the film's calculated ε∞, and HISS is a double range-separated hybrid. An even number of electrons was relaxed without spin, and then tested for a lower magnetic state in r²SCAN, but in the hybrids only at saddles with a narrow gap. \"HSE06, relaxed\" is no single point, but has each structure converged again in HSE06. At each charge DFT relaxed starting structures about the site, and for a full shell that stayed there a learned potential proposed more. The lowest form at the site was taken, which needn't be the lowest in the cell. Where hops were searched, it then settled, step by step, into any lower minimum that it reaches with its electrons kept, either over less than 0.2 eV or, if that minimum is no hop away, by a way no higher than its lowest hop. Values are for the settled form unless they say otherwise. H was searched throughout one sphere, of radius 3.5 Å about an O, so its forms lie at different places. At +1 it's a hydroxyl. At −1 it was searched as H⁻ on metal, and separately as a hydroxyl beside two electrons that metals trap within 4.2 Å of the H, and a level takes the lower of those in each method unless it says otherwise. That second search mostly began by drawing two metals together as the O between them made way. It had no learned potential, hops or settling, so how fast its form arises is unknown, and charge 0 wasn't started from it. A hop moves an O or H by over 1.5 Å to another site, or changes what an H is bonded to. It keeps any trapped electrons at every minimum and saddle on its way, and in r²SCAN has a barrier back of at least 0.15 eV. Its barrier is r²SCAN's highest saddle over the start, with no zero-point energy or correction for images. Where it has several, those within 0.1 eV of that one were tested too, and some lower ones, as where its prefactor is large. Its rate adds the waiting time over any of them that lengthens the wait by a quarter or more in some method. An untested one may still be the slowest. A rate is along that one way, and counts no time in any minimum but the start. A hop's end may fall further. A single hop may be undone, so these aren't the activation energies of diffusion. Climbing-image nudged elastic bands (NEBs) ran towards the likeliest neighbouring minima. A saddle was sought at each hump, and any that converged was relaxed down both sides, until saddles, or NEBs with no hump, joined the two ends, or a few rounds had run. The lowest hops found are given, with each sort of end in turn. Rates are from harmonic transition-state theory with quantum modes and no thermal expansion, times Skodje and Truhlar's tunnelling factor for a parabolic barrier. A prefactor is one saddle's rate divided by exp(−barrier/kT), so it includes the zero-point energy, which the barrier leaves out. Every method's rate has r²SCAN's prefactor, in which any other mode within 15 cm⁻¹ of zero counts as 15. The modes are the whole cell's, at the lower cutoff. Structures and charges are r²SCAN's. In, Ga and Zn count as bonded to O within 2.65, 2.35 and 2.5 Å, and to H within 2.45, 2.2 and 2.25. A bond to O is broken or made if it passes that by 0.15 Å on both sides. Coordinates are in Å from the O, the vacant site, the H or the middle of two H.", "film's_making": "The film is modelled by 8 cubic, periodic and stoichiometric cells of 168 atoms, with no surface and no hydrogen of their own. A learned potential cooled each from a melt, at 10 K/ps from 1,900 to 700 K, in a swollen box that it then released, which left it less dense, with wider voids. r²SCAN relaxed the cells to zero pressure, though a cube keeps a shear stress of about 1 GPa, and aged them: it put a vacancy (neutral, and +2) or a proton at each O, or a hydride beside each metal atom, relaxed, undid that and relaxed again, and kept any form that was over 0.04 eV lower with no O–O or metal–metal bond. A wider search can still find lower ones. A sputtered or ALD film isn't made so, and its structure may differ.", "known_errors": "At 34 sites r²SCAN's search was repeated with twice the effort and another seed. Of their 50 lowest barriers, 37 stayed within 0.05 eV. The rest moved by a median of 24%, and three several-fold, mostly as the defect began in another form. At the full cutoff and with opposite finite differences, 12 hops' r²SCAN prefactors moved by 0.08 of a decade (root mean square; 20%), but the harmonic approximation itself wasn't tested. Converged again in cells eight times as large, in r²SCAN at the lower cutoff, 61 barriers moved by 0.10 eV (root mean square; 12% of their mean), and most where the defect rearranges the film widely. Nine more had saddles whose filled level lay over r²SCAN's conduction edge or within 0.3 eV of it, and at least four of those ionised. Even with their electrons kept at the defect, the nine fell by 25% on average (17% in HSE06 at those structures), and two by over 75%. At the same structures, 31 r²SCAN barriers differed in VASP by 0.05 eV (root mean square; 6%). Against the RPA at the same structures, 36 barriers of defects with H were on average 12% lower in r²SCAN, and 7 to 8% in HSE06 and DD-PBE0, while HISS's scattered by 12%. For 24 of bare vacancies, the root mean square difference was 5% in HSE06 and DD-PBE0, 10% in r²SCAN and 14% in HISS. ", "lab_check": "We found no measurement of single hops in a film, or of H⁻'s, so only H⁺'s long-range diffusion was tested. For H⁺ in crystalline In₂O₃, HSE06's diffusivity at 450 °C was 6 times the measured one, within our bar of 30 times, but its activation energy was 44% (0.21 eV) too high, which misses our bar of 25%. In amorphous InGaZnO₄, HSE06's diffusivity (a geometric mean of eight cells) was off from four measured ones by a factor of 12 (from the logarithms' root mean square), within the bar of 30, being about 12 times too low at 100 °C and 19 times too high at 400. Its activation energy was 54% (0.44 eV) over the slope through those four, which misses the bar of 25%, and the other methods' were 46 to 68% over. The search was widened after the first comparison, in which HSE06 had a factor of 14 and 61%. The four are from one study, by way of a later paper's figure, of films rich in H whose ratio we took to be 1:1:1, and don't lie on one line: deuterium's slope up to 200 °C is 0.89 eV, and H's from 300 °C is 1.29. In crystalline ZnO, where we set no bar as measured slopes disagree, HSE06's diffusivity at 300 °C was about 85 times two measured ones, which traps may lower. Models of films' anneals and transistors' drift that were built on like calculations have missed their tests against measurements.", "cell": {"atoms": "In24 Ga24 Zn24 O96", "side_Å": 13.98, "film's_density_g/cm³": 4.75}, "site": "cell 8, site 152, an O that was chosen at random, apart from its cell's others", "charges": [{"charge": "+1", "start": {"hydrogen_is": "a hydroxyl", "hydrogen": [{"nearest_O_Å": 0.972, "next_O_Å": 2.32, "between_those_O_Å": 2.98, "nearest_O's_metals": "Zn at 1.91 Å (3 O), Ga at 1.95 Å (4 O)", "Bader_charge_e": 0.61}]}, "search": "16 relaxations at neighbouring places, 50 NEBs and 74 saddles, after pooling with another search in this cell", "hops": [{"hop": "the proton moves to another O", "saddles_on_the_way": 1, "H_moves_Å": [1.73], "film's_change": {"furthest_move": "O by 0.41 Å", "bonds_made": "1 Zn–O"}, "saddle": {"its_unstable_mode_moves_most": "H", "hydrogen": [{"nearest_O_Å": 1.196, "next_O_Å": 1.28, "between_those_O_Å": 2.44, "nearest_O's_metals": "Zn at 1.98 Å (3 O), Zn at 2.05 Å (4 O), In at 2.13 Å (4 O)", "Bader_charge_e": 0.63}], "atoms_within_3.5_Å_of_the_moving_H_xyz": "H 0.00 0.00 0.00; O -1.11 -0.37 0.24; O 0.97 0.73 -0.41; Zn -1.50 1.55 -0.38; Zn 0.69 0.64 -2.24; Zn -1.38 -1.01 2.09; Ga 1.20 2.47 0.32; O 0.88 -2.57 -0.99; O -1.19 1.42 -2.32; In -2.28 -1.70 -0.95; O 0.29 -0.82 2.90; O -0.50 3.19 -0.07; O 1.58 2.23 2.06", "imaginary_wavenumber_cm⁻¹": 975}, "end": {"hydrogen_is": "a hydroxyl", "hydrogen": [{"nearest_O_Å": 0.981, "next_O_Å": 2.11, "between_those_O_Å": 2.94, "nearest_O's_metals": "Zn at 2.02 Å (3 O), Zn at 2.17 Å (5 O), In at 2.18 Å (5 O)", "Bader_charge_e": 0.62}]}, "end_over_the_start_eV": {"r²SCAN": 0.01, "HSE06": 0.07, "DD-PBE0": 0.07, "HISS": 0.1, "HSE06, relaxed": 0.07}, "barrier_eV": {"r²SCAN": 0.37, "HSE06": 0.43, "DD-PBE0": 0.49, "HISS": 0.53, "HSE06, relaxed": 0.43}, "barrier's_range_across_methods": {"eV": 0.17, "percent_of_their_mean": 37}, "zero-point_change_eV": -0.12, "rates": {"100 °C": {"prefactor_THz": 110.0, "log10_of_the_rate_per_second": {"r²SCAN": 9.1, "HSE06": 8.2, "DD-PBE0": 7.4, "HISS": 6.8, "HSE06, relaxed": 8.2}, "range_in_decades": 2.2, "H's_rate_over_D's": 5.2}, "250 °C": {"prefactor_THz": 26.0, "log10_of_the_rate_per_second": {"r²SCAN": 9.9, "HSE06": 9.3, "DD-PBE0": 8.7, "HISS": 8.3, "HSE06, relaxed": 9.3}, "range_in_decades": 1.6, "H's_rate_over_D's": 3.2}, "400 °C": {"prefactor_THz": 13.0, "log10_of_the_rate_per_second": {"r²SCAN": 10.4, "HSE06": 9.9, "DD-PBE0": 9.5, "HISS": 9.1, "HSE06, relaxed": 9.9}, "range_in_decades": 1.2, "H's_rate_over_D's": 2.5}}}, {"hop": "the proton moves to another O", "saddles_on_the_way": 2, "H_moves_Å": [1.38], "film's_change": {"furthest_move": "O by 1.11 Å", "move_over_0.5_Å": "4 O and 1 Zn", "bonds_broken": "1 Zn–O", "bonds_made": "2 Zn–O"}, "saddle": {"its_unstable_mode_moves_most": "H", "hydrogen": [{"nearest_O_Å": 1.219, "next_O_Å": 1.25, "between_those_O_Å": 2.46, "nearest_O's_metals": "Zn at 2.01 Å (4 O), In at 2.06 Å (4 O), Zn at 2.26 Å (4 O)", "Bader_charge_e": 0.63}], "atoms_within_3.5_Å_of_the_moving_H_xyz": "H 0.00 0.00 0.00; O -0.21 -0.47 1.11; O 0.23 0.66 -1.04; O -2.26 -0.80 -0.88; Zn 0.67 0.88 2.31; Ga 0.48 2.46 -0.53; Zn -2.09 1.11 -1.11; In 0.83 -2.23 1.36; Zn -2.09 -1.67 0.77; O 0.76 2.49 1.26; Zn -0.10 0.34 -2.88; O 0.13 -2.83 -1.81; O -1.26 3.00 -0.92", "imaginary_wavenumber_cm⁻¹": 889}, "end": {"hydrogen_is": "a hydroxyl", "hydrogen": [{"nearest_O_Å": 0.988, "next_O_Å": 2.02, "between_those_O_Å": 2.97, "nearest_O's_metals": "Zn at 2.03 Å (4 O), In at 2.17 Å (5 O), Zn at 2.31 Å (4 O)", "Bader_charge_e": 0.62}]}, "end_over_the_start_eV": {"r²SCAN": 0.43, "HSE06": 0.52, "DD-PBE0": 0.5, "HISS": 0.52, "HSE06, relaxed": 0.52}, "barrier_eV": {"r²SCAN": 0.62, "HSE06": 0.63, "DD-PBE0": 0.65, "HISS": 0.71, "HSE06, relaxed": 0.63}, "barrier's_range_across_methods": {"eV": 0.1, "percent_of_their_mean": 15}, "zero-point_change_eV": -0.13, "other_saddles_that_slow_it": [{"over_r²SCAN's_highest_eV": {"r²SCAN": -0.11, "HSE06": -0.07, "DD-PBE0": -0.11, "HISS": -0.14}, "imaginary_wavenumber_cm⁻¹": 52, "zero-point_change_eV": 0.0, "prefactor_THz": {"100 °C": 2.8, "250 °C": 2.7, "400 °C": 2.6}}], "rates": {"100 °C": {"prefactor_THz": 190.0, "log10_of_the_rate_per_second": {"r²SCAN": 5.4, "HSE06": 4.9, "DD-PBE0": 4.9, "HISS": 4.3, "HSE06, relaxed": 4.9}, "range_in_decades": 1.1, "H's_rate_over_D's": 1.7}, "250 °C": {"prefactor_THz": 67.0, "log10_of_the_rate_per_second": {"r²SCAN": 7.4, "HSE06": 7.0, "DD-PBE0": 7.0, "HISS": 6.6, "HSE06, relaxed": 7.0}, "range_in_decades": 0.8, "H's_rate_over_D's": 1.5}, "400 °C": {"prefactor_THz": 38.0, "log10_of_the_rate_per_second": {"r²SCAN": 8.5, "HSE06": 8.2, "DD-PBE0": 8.2, "HISS": 7.9, "HSE06, relaxed": 8.2}, "range_in_decades": 0.6, "H's_rate_over_D's": 1.4}}, "notes": ["Its rates, and H's over D's (in r²SCAN), count the other saddle given too, while the barrier and the prefactor beside them are those of r²SCAN's highest alone. A height over it is from single points at both saddles, as the search left them, with spin tested only at a narrow gap. Relaxed HSE06 takes HSE06's."]}, {"hop": "the proton moves to another O", "saddles_on_the_way": 2, "H_moves_Å": [2.74], "film's_change": {"furthest_move": "Zn by 2.48 Å", "move_over_0.5_Å": "2 Zn and 4 O", "bonds_broken": "1 In–O and 1 Zn–O", "bonds_made": "4 Zn–O"}, "saddle": {"its_unstable_mode_moves_most": "H", "hydrogen": [{"nearest_O_Å": 1.19, "next_O_Å": 1.26, "between_those_O_Å": 2.42, "nearest_O's_metals": "Zn at 1.89 Å (4 O), In at 2.06 Å (4 O)", "Bader_charge_e": 0.62}], "atoms_within_3.5_Å_of_the_moving_H_xyz": "H 0.00 0.00 0.00; O -0.10 -0.49 -1.08; O -0.23 0.29 1.20; Zn -1.83 -1.01 -0.54; Zn -1.00 -1.24 2.17; In 1.41 0.07 -2.38; Ga -0.30 1.96 1.97; O 1.85 1.89 -1.52; O -2.93 0.74 -0.74; O -2.73 -1.06 1.30; O -0.72 -3.05 1.12; Zn -3.05 0.88 1.29", "imaginary_wavenumber_cm⁻¹": 778}, "end": {"hydrogen_is": "a hydroxyl", "hydrogen": [{"nearest_O_Å": 0.979, "next_O_Å": 2.07, "between_those_O_Å": 2.76, "nearest_O's_metals": "Zn at 1.99 Å (4 O), In at 2.12 Å (4 O)", "Bader_charge_e": 0.59}]}, "end_over_the_start_eV": {"r²SCAN": 0.61, "HSE06": 0.68, "DD-PBE0": 0.66, "HISS": 0.71}, "barrier_eV": {"r²SCAN": 0.78, "HSE06": 0.84, "DD-PBE0": 0.83, "HISS": 0.89, "HSE06, relaxed": 0.82}, "barrier's_range_across_methods": {"eV": 0.1, "percent_of_their_mean": 13}, "zero-point_change_eV": -0.09, "other_saddles_that_slow_it": [{"over_r²SCAN's_highest_eV": {"r²SCAN": -0.12, "HSE06": -0.08, "DD-PBE0": -0.05, "HISS": -0.03}, "imaginary_wavenumber_cm⁻¹": 61, "zero-point_change_eV": -0.04, "prefactor_THz": {"100 °C": 22.0, "250 °C": 20.0, "400 °C": 20.0}}], "rates": {"100 °C": {"prefactor_THz": 220.0, "log10_of_the_rate_per_second": {"r²SCAN": 3.7, "HSE06": 2.7, "DD-PBE0": 2.6, "HISS": 1.7, "HSE06, relaxed": 2.9}, "range_in_decades": 2.0, "H's_rate_over_D's": 3.7}, "250 °C": {"prefactor_THz": 78.0, "log10_of_the_rate_per_second": {"r²SCAN": 6.3, "HSE06": 5.5, "DD-PBE0": 5.5, "HISS": 4.9, "HSE06, relaxed": 5.7}, "range_in_decades": 1.4, "H's_rate_over_D's": 2.6}, "400 °C": {"prefactor_THz": 45.0, "log10_of_the_rate_per_second": {"r²SCAN": 7.7, "HSE06": 7.1, "DD-PBE0": 7.1, "HISS": 6.7, "HSE06, relaxed": 7.3}, "range_in_decades": 1.0, "H's_rate_over_D's": 2.1}}, "notes": ["At the end, relaxing in HSE06 led to another structure, with a move of 2.4 Å, so that has no value.", "Its rates, and H's over D's (in r²SCAN), count the other saddle given too, while the barrier and the prefactor beside them are those of r²SCAN's highest alone. A height over it is from single points at both saddles, as the search left them, with spin tested only at a narrow gap. Relaxed HSE06 takes HSE06's."]}, {"hop": "the proton moves to another O", "saddles_on_the_way": 2, "H_moves_Å": [3.89], "film's_change": {"furthest_move": "Zn by 2.66 Å", "move_over_0.5_Å": "1 Zn and 3 O", "bonds_broken": "1 Zn–O", "bonds_made": "4 Zn–O"}, "saddle": {"its_unstable_mode_moves_most": "H", "hydrogen": [{"nearest_O_Å": 1.1, "next_O_Å": 1.5, "between_those_O_Å": 2.57, "nearest_O's_metals": "Ga at 1.95 Å (4 O), In at 2.20 Å (4 O), In at 2.31 Å (5 O)", "Bader_charge_e": 0.63}], "atoms_within_3.5_Å_of_the_moving_H_xyz": "H 0.00 0.00 0.00; O 0.54 0.44 -0.85; O -1.06 -0.50 0.93; In -0.37 2.52 -0.41; In 0.07 -1.02 -2.42; Ga -1.48 0.79 2.20; O -0.44 2.21 1.62; Zn -2.50 -1.24 -0.10; Ga 2.28 1.21 -1.29; O -1.94 -1.03 -1.97; O 1.86 -1.95 -1.95; O -1.91 2.20 -1.73; O 1.70 2.89 -0.73", "imaginary_wavenumber_cm⁻¹": 351}, "end": {"hydrogen_is": "a hydroxyl", "hydrogen": [{"nearest_O_Å": 0.972, "next_O_Å": 2.7, "between_those_O_Å": 3.11, "nearest_O's_metals": "Ga at 1.96 Å (4 O), In at 2.24 Å (4 O), In at 2.36 Å (5 O)", "Bader_charge_e": 0.61}]}, "end_over_the_start_eV": {"r²SCAN": 0.62, "HSE06": 0.79, "DD-PBE0": 0.82, "HISS": 0.9, "HSE06, relaxed": 0.79}, "barrier_eV": {"r²SCAN": 1.17, "HSE06": 1.4, "DD-PBE0": 1.5, "HISS": 1.6, "HSE06, relaxed": 1.4}, "barrier's_range_across_methods": {"eV": 0.43, "percent_of_their_mean": 31}, "zero-point_change_eV": -0.12, "rates": {"100 °C": {"prefactor_THz": 110.0, "log10_of_the_rate_per_second": {"r²SCAN": -1.8, "HSE06": -4.9, "DD-PBE0": -6.2, "HISS": -7.6, "HSE06, relaxed": -4.9}, "range_in_decades": 5.8, "H's_rate_over_D's": 2.6}, "250 °C": {"prefactor_THz": 39.0, "log10_of_the_rate_per_second": {"r²SCAN": 2.3, "HSE06": 0.1, "DD-PBE0": -0.8, "HISS": -1.9, "HSE06, relaxed": 0.1}, "range_in_decades": 4.2, "H's_rate_over_D's": 2.0}, "400 °C": {"prefactor_THz": 23.0, "log10_of_the_rate_per_second": {"r²SCAN": 4.6, "HSE06": 2.9, "DD-PBE0": 2.2, "HISS": 1.3, "HSE06, relaxed": 2.9}, "range_in_decades": 3.2, "H's_rate_over_D's": 1.8}}}], "notes": ["The search also has a saddle that r²SCAN converged from a structure to which HSE06 had carried a higher one."]}, {"charge": "−1", "start": {"hydrogen_is": "H on metal", "hydrogen": [{"nearest_O_Å": 2.551, "its_metals": "Ga at 1.68 Å (4 O), Zn at 1.83 Å (3 O)", "Bader_charge_e": -0.45}]}, "search": "22 relaxations at neighbouring places, 12 NEBs and 18 saddles", "ionising": "It can give electrons to the conduction band, as it becomes a hydroxyl. In r²SCAN the lowest such way found has its top 1.44 eV over the start. That is only an upper bound, and has no rate, since the band lies well over its true edge at this k-point.", "hops": [{"hop": "H moves among the metals", "saddles_on_the_way": 1, "H_moves_Å": [3.55], "film's_change": {"furthest_move": "Zn by 1.14 Å", "move_over_0.5_Å": "1 Zn"}, "saddle": {"its_unstable_mode_moves_most": "H", "hydrogen": [{"nearest_O_Å": 2.652, "its_metals": "Zn at 1.57 Å (2 O)", "Bader_charge_e": -0.4}], "atoms_within_3.5_Å_of_the_moving_H_xyz": "H 0.00 0.00 0.00; Zn -0.54 -0.82 -1.23; O 0.20 2.63 -0.31; In 0.68 2.20 1.66; Ga -1.54 2.24 -0.85; O -2.18 -1.72 -0.79; O 0.04 -0.60 -3.02; O 2.41 1.03 -1.95; O -1.33 2.19 2.20; O -3.04 1.18 -0.93; O 2.44 1.20 2.17", "imaginary_wavenumber_cm⁻¹": 76}, "end": {"hydrogen_is": "H on metal", "hydrogen": [{"nearest_O_Å": 3.088, "its_metals": "Zn at 1.54 Å (3 O)", "Bader_charge_e": -0.39}]}, "end_over_the_start_eV": {"r²SCAN": -0.02, "HSE06": -0.09, "DD-PBE0": -0.05, "HISS": -0.04, "HSE06, relaxed": -0.09}, "barrier_eV": {"r²SCAN": 0.37, "HSE06": 0.35, "DD-PBE0": 0.39, "HISS": 0.38, "HSE06, relaxed": 0.35}, "barrier's_range_across_methods": {"eV": 0.04, "percent_of_their_mean": 12}, "repeats": [{"method": "Exact exchange with RPA correlation in our DFT code, on r²SCAN's orbitals, with a screening cutoff of 200 eV and at the same k-point and structures. The program warns of so coarse a mesh, but in one InGaZnO₄ cell a 2×2×2 one moved a level and two barriers by under 0.01 eV (about 1% of a barrier).", "barrier_eV": 0.42}], "zero-point_change_eV": -0.05, "rates": {"100 °C": {"prefactor_THz": 26.0, "log10_of_the_rate_per_second": {"r²SCAN": 8.4, "HSE06": 8.8, "DD-PBE0": 8.2, "HISS": 8.2, "HSE06, relaxed": 8.7}, "range_in_decades": 0.6, "H's_rate_over_D's": 1.2}, "250 °C": {"prefactor_THz": 22.0, "log10_of_the_rate_per_second": {"r²SCAN": 9.8, "HSE06": 10.0, "DD-PBE0": 9.6, "HISS": 9.6, "HSE06, relaxed": 10.0}, "range_in_decades": 0.4, "H's_rate_over_D's": 1.1}, "400 °C": {"prefactor_THz": 21.0, "log10_of_the_rate_per_second": {"r²SCAN": 10.6, "HSE06": 10.7, "DD-PBE0": 10.4, "HISS": 10.4, "HSE06, relaxed": 10.7}, "range_in_decades": 0.3, "H's_rate_over_D's": 1.1}}}, {"hop": "from H on metal to a hydroxyl", "saddles_on_the_way": 1, "H_moves_Å": [2.55], "film's_change": {"furthest_move": "O by 0.84 Å", "move_over_0.5_Å": "1 O and 1 Zn", "bonds_broken": "1 Ga–O and 1 Zn–O"}, "saddle": {"its_unstable_mode_moves_most": "H", "hydrogen": [{"nearest_O_Å": 1.377, "next_O_Å": 2.75, "between_those_O_Å": 2.88, "nearest_O's_metals": "In at 2.07 Å (4 O), In at 2.11 Å (6 O), Ga at 2.35 Å (4 O)", "its_metals": "Ga at 1.79 Å (4 O), Zn at 1.94 Å (2 O)", "Bader_charge_e": -0.01}], "atoms_within_3.5_Å_of_the_moving_H_xyz": "H 0.00 0.00 0.00; O 0.62 1.20 0.29; Ga -1.55 0.74 -0.48; Zn -0.62 -1.62 -0.88; In 1.30 1.70 -1.63; In 0.95 1.06 2.33; O -0.99 1.52 -2.07; O 2.59 -0.29 -1.39; O 0.29 -1.88 -2.51; O -1.06 0.96 2.85; O -2.32 2.34 0.27; O -3.26 0.04 -0.79; O -2.06 -2.69 -0.26", "imaginary_wavenumber_cm⁻¹": 1295}, "end": {"hydrogen_is": "a hydroxyl", "hydrogen": [{"nearest_O_Å": 0.982, "next_O_Å": 1.88, "between_those_O_Å": 2.68, "nearest_O's_metals": "In at 2.14 Å (4 O), In at 2.18 Å (6 O)", "Bader_charge_e": 0.6}], "trapped_electrons": {"of_the_highest_filled_level": "Ga with 3 O has 25% (and gains 0.76 e), Zn with 2 O has 20% (and gains 0.36 e)", "closest_of_those_metals": "Ga–Zn at 2.43 Å, against 3.88 in the perfect film"}}, "end_over_the_start_eV": {"r²SCAN": 0.54, "HSE06": 0.49, "DD-PBE0": 0.57, "HISS": 0.64, "HSE06, relaxed": 0.42}, "barrier_eV": {"r²SCAN": 1.35, "HSE06": 1.38, "DD-PBE0": 1.47, "HISS": 1.53, "HSE06, relaxed": 1.38}, "barrier's_range_across_methods": {"eV": 0.18, "percent_of_their_mean": 13}, "zero-point_change_eV": -0.06, "rates": {"100 °C": {"prefactor_THz": 560.0, "log10_of_the_rate_per_second": {"r²SCAN": -3.5, "HSE06": -3.9, "DD-PBE0": -5.1, "HISS": -6.0, "HSE06, relaxed": -3.8}, "range_in_decades": 2.5, "H's_rate_over_D's": 3.9}, "250 °C": {"prefactor_THz": 190.0, "log10_of_the_rate_per_second": {"r²SCAN": 1.3, "HSE06": 1.0, "DD-PBE0": 0.1, "HISS": -0.5, "HSE06, relaxed": 1.0}, "range_in_decades": 1.8, "H's_rate_over_D's": 2.1}, "400 °C": {"prefactor_THz": 130.0, "log10_of_the_rate_per_second": {"r²SCAN": 4.0, "HSE06": 3.8, "DD-PBE0": 3.1, "HISS": 2.7, "HSE06, relaxed": 3.8}, "range_in_decades": 1.4, "H's_rate_over_D's": 1.8}}, "notes": ["At the end, in r²SCAN, the highest filled level lies over the conduction edge or within 0.3 eV of it, so in a larger cell the band may take its electrons."]}]}], "note_on_the_runs": "A run of rough relaxations has up to four, with the time of all and the steps of the longest.", "run_times": ["rough r²SCAN relaxations of a search, in our DFT code, 10 runs (169 atoms): 200 to 675 s each on 8 vCPUs (AMD EPYC).", "rough r²SCAN bands, with their saddles and descents, in our DFT code, 62 runs (169 atoms): 149 to 4,033 s each on 8 vCPUs (AMD EPYC).", "r²SCAN saddle search and single point, in our DFT code, 8 runs (169 atoms): 318 to 719 s each on 8 vCPUs (AMD EPYC, AMD EPYC 9755).", "HSE06 saddle search and single point, in our DFT code, 5 runs (169 atoms): 35 to 102 s each on one H200.", "a rough r²SCAN saddle and its descents, in our DFT code, 2 runs (169 atoms): 342 to 553 s each on 4 vCPUs (AMD EPYC).", "single points in HSE06, DD-PBE0, HISS, with the search for lower states, in our DFT code, 3 runs (169 atoms): 43 to 47 s each on one H100.", "HSE06 saddle search and single point, in our DFT code, 2 runs (169 atoms): 38 to 40 s each on one H100.", "r²SCAN relaxation and single point, in our DFT code, 6 runs (169 atoms): 189 to 277 s each on 8 vCPUs (AMD EPYC).", "HSE06 relaxation and single point, in our DFT code (169 atoms): 25 s on one H100.", "the whole cell's rough r²SCAN force constants, by finite differences, in our DFT code, 6 runs (169 atoms): 211 to 260 s each on one H200.", "the whole cell's rough r²SCAN force constants, by finite differences, in our DFT code, 4 runs (169 atoms): 197 to 289 s each on one H100.", "single points in HSE06, DD-PBE0, HISS, with the search for lower states, in our DFT code, 9 runs (169 atoms): 41 to 62 s each on one H200.", "HSE06 relaxation and single point, in our DFT code, 5 runs (169 atoms): 23 to 31 s each on one H200.", "single point with r²SCAN, then the RPA, in our DFT code, 3 runs (169 atoms): 138 to 141 s each on one H200.", "single points in r²SCAN, HSE06, DD-PBE0, HISS, with the search for lower states, in our DFT code, 4 runs (169 atoms): 44 to 45 s each on one H100."]}